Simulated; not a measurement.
{"formula": "RbTlCoI4", "space_group": "P2_1/m", "property": "orbital make-up of the electronic states", "method": {"name": "r²SCAN+U+rVV10 (U = 2.3 eV on Co), with Löwdin's projections of the states", "program": "our DFT code", "known_error": "In our tests on eleven compounds of Cr to Ni, VASP's U, which acts on other orbitals than our DFT code's, gave the d states 1 to 9 points more of the valence edge, in one made the lowest empty state another band's, and moved the d states' centre up by up to 0.4 eV and the anion's p down by up to 0.6 in the five where those were compared, while another choice of orbitals often changes a share by 10 to 60% of itself."}, "notes": ["Our DFT code projects the states on free atoms' orbitals, made orthogonal by Löwdin's method, and our own script averages over energy, so counts and shares are approximate.", "A shell's centre is the mean energy of the middle 80% of its filled states, over all its element's atoms, and its marks are the means around their 10% and 90% points. Its count includes its share of the bonds, so a formally empty shell has one too.", "Energies are from the valence-band top, and states are counted down to −12 eV, or −17 for Rb 4p, Tl 6s, Tl 6p and I 5p. A shell may have gaps between its marks, so its centre is a mean and needn't be a level. Weight in a distant band can pull a mark far out, and the centre too.", "The U lowers the filled states of the shell that it acts on and raises the empty ones, so these figures depend on its size.", "The shares of the highest filled and the lowest empty state are means over any states that are degenerate with them. Those within 0.3 eV can differ, since a flatter band nearby can outweigh that state.", "The rest of the states lies in shells that aren't named, such as most elements' outer s, or in no orbital, as between the atoms. Most metals' empty p shells aren't projected on, so their neighbours' counts and shares take in part of that weight.", "These states are calculated without spin–orbit coupling, which would split I 5p, Rb 4p and Tl 6p.", "The remaining notes are on the crystal's structure and ground state.", "In our tests on five chlorides and bromides, the gap in r²SCAN with a U was up to 1.5 eV too narrow.", "With spin–orbit coupling a gap in r²SCAN+U+rVV10 is usually too narrow, so it needn't be nearer the real one than the gap without.", "r²SCAN+U+rVV10 can choose the wrong magnetic order, or give one to a crystal that really has none."], "caution": "The crystal's structure or ground state is in some doubt; see the notes after the results.", "values": {"filled_shells": {"Rb 4p": {"electrons_per_atom": 6.0, "centre_eV": -9.9, "lower_mark_eV": -10.0, "upper_mark_eV": -9.8}, "Tl 6s": {"electrons_per_atom": 2.0, "centre_eV": -3.87, "lower_mark_eV": -4.8, "upper_mark_eV": -0.7}, "Tl 6p": {"electrons_per_atom": 0.9, "centre_eV": null, "lower_mark_eV": null, "upper_mark_eV": -0.7}, "Co 3d": {"electrons_per_atom": 7.4, "centre_eV": -3.51, "lower_mark_eV": -4.9, "upper_mark_eV": -1.0}, "I 5p": {"electrons_per_atom": 5.5, "centre_eV": -1.21, "lower_mark_eV": -3.0, "upper_mark_eV": -0.3}}, "shares_within_0.3_eV_of_the_valence_band_top_percent": {"I 5p": 87, "Co 3d": 7, "Tl 6s": 3, "Tl 6p": 1, "the rest": 1}, "shares_within_0.3_eV_of_the_conduction_band_bottom_percent": {"Co 3d": 81, "I 5p": 12, "Tl 6p": 2, "the rest": 5}, "shares_of_the_highest_filled_state_percent": {"I 5p": 91, "Co 3d": 7, "Tl 6s": 1, "the rest": 1}, "shares_of_the_lowest_empty_state_percent": {"Co 3d": 80, "I 5p": 8, "Tl 6p": 6, "the rest": 6}}, "structure": {"cell": {"a": 7.593, "b": 7.928, "c": 9.898, "beta": 109.23}, "sites": [["Rb", "2e", 0.2015, 0.25, 0.0402], ["Tl", "2e", 0.2754, 0.25, 0.5788], ["Co", "2e", 0.7901, 0.25, 0.2159], ["I", "2e", 0.575, 0.25, 0.3723], ["I", "2e", 0.6273, 0.25, 0.9375], ["I", "4f", 0.0185, -0.0047, 0.2863]], "relaxed_in": "r²SCAN+U+rVV10 (U = 2.3 eV on Co)", "starting_structure": "a calculated one from the Alexandria database"}, "ground_state": {"method": "r²SCAN+U+rVV10", "program": "our DFT code", "energy_above_hull_meV_per_atom": 7, "magnetic_order": "antiferromagnetic"}, "notes_on_the_results": {"notes": ["Part of Tl 6p lies far down, among the s bands, which pull its lower mark down to −11.7 eV, and can pull its centre too, which comes out at −3.33 eV, so neither is given as a value.", "The highest energy at which Rb 4p holds most of the states is −9.80 eV, and the next band begins 4.85 eV above that.", "The remaining notes are on the crystal's structure and ground state.", "The electrons with a U may settle in several states, and this is the lowest that a search found in this cell.", "The ground state's band edges weren't searched for again with spin–orbit coupling, so its gap with that may be too wide."]}, "run_times": {"this_property": ["Our DFT code, r²SCAN+U+rVV10 single point with density of states (28 atoms, 3×3×3 k-mesh, 6×6×6 k-mesh for the density of states, spin-polarised): 8.8 min on 16 vCPUs (Intel Xeon)."]}}